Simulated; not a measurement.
{"formula": "NaAg3O2", "space_group": "Ibam", "property": "large polarons", "method": {"name": "r²SCAN, by Fröhlich's model and Feynman's solution of it, from the band masses, the Born charges and the vibrations at Γ", "program": "dft", "known_error": "In our tests on six simple semiconductors and halides, the electrons' coupling lay within 20% of the value that follows from measurements in five (listed by Devreese, arXiv:cond-mat/0004497) and was half of it in CuCl (whose measured phonon we took from memory), and holes, edges of d or f bands and compounds of Pb, Bi or Po weren't tested."}, "notes": ["Masses are in electron masses, at the polar phonons' energy from each band edge, and α is the Fröhlich coupling. The model leaves out short-range forces, which can trap a carrier whatever its α.", "The remaining notes are on the crystal's structure and ground state.", "r²SCAN puts Cu's and Ag's filled d levels too high, so such a compound's gap is typically 0.8 to 1.5 eV too narrow, and can close."], "caution": "Some of these results are doubtful; see the notes after them.", "values": {"electron_frohlich_coupling": null, "electron_polaron_binding_meV": null, "electron_polaron_mass_m_e": null, "hole_frohlich_coupling": null, "hole_polaron_binding_meV": null, "hole_polaron_mass_m_e": null, "mean_longitudinal_polar_phonon_meV": null}, "structure": {"cell": {"a": 6.115, "b": 10.451, "c": 5.953}, "sites": [["Na", "4a", 0, 0, 0.25], ["Ag", "4d", 0.5, 0, 0], ["Ag", "8e", 0.25, 0.25, 0.25], ["O", "8j", 0.2107, 0.1103, 0]], "relaxed_in": "r²SCAN", "starting_structure": "a measured one from the Crystallography Open Database"}, "ground_state": {"method": "r²SCAN", "program": "dft", "energy_above_hull_meV_per_atom": 0, "magnetic_order": "none"}, "notes_on_the_results": {"notes": ["A polar vibration is so soft that the coupling depends on small errors in the forces. The lowest polar one lies at 23 cm⁻¹, and its kinetic energy is 92% Ag. Adding (2.5 meV)² to the square of each vibration's energy changes the coupling by more than our limit of 8%.", "ε∞ is 6.05 and ε₀ is 7.98, and 1/ε∞ − 1/ε₀, as a mean over directions, is 0.0402. The longitudinal polar modes that screen most lie between 3 and 67 meV. One mean stands for them only roughly. Of all this, only ε∞ counts as a value.", "Electrons, at Γ: the conductivity mass is 1.1, and α uses ⟨√m⟩² = 1.1. Summed over the polar modes, α is 0.99, and with a mean phonon of 33 meV the length √(ħ/2mω) is 10.2 Å. The polaron is bound by 33.1 meV, and its mass is 1.3. None of these numbers for the electrons counts as a value, since they rest on that soft vibration.", "Holes, at Γ: the conductivity mass is 0.89, and α uses ⟨√m⟩² = 1.0. Summed over the polar modes, α is 0.90, and with a mean phonon of 35 meV the length √(ħ/2mω) is 10.3 Å. The polaron is bound by 31.7 meV, and its mass is 1.1. With the band's anisotropy, the coupling is taken to add to the polaron's mass as α = 1.16 would in a round band. By direction and band, the masses run from about 0.53 to 3.9 or more, so one mass stands for them only roughly. None of these numbers for the holes counts as a value, since they rest on that soft vibration.", "With so narrow a calculated gap, ε∞ and a light band's mass can be far off, and the polarons' values with them."]}, "run_times": {"this_property": ["r²SCAN DFPT Γ-point phonons, permittivity and Born charges with their ground state (12 atoms, 128 k-points, further k-points of its own for the field's response): 1.9 min on 16 vCPUs (Intel Xeon).", "r²SCAN single point with band energies (12 atoms, 128 k-points, bands at 56 k-points): 10 s on 4 vCPUs (AMD EPYC).", "Together these used 31 vCPU-minutes."]}}